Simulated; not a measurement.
{"formula": "TmCu2In", "space_group": "Fm-3m", "property": "phonon-limited electrical resistivity", "method": {"name": "Harmonic phonons and their coupling to the electrons by linear response in r²SCAN, without spin–orbit coupling, and then the Boltzmann equation, whose result our own script scales to the converged plasma energy", "program": "our DFT code", "known_error": "In our tests it gave 0.35 to 1.6 times the measured resistivities of 37 compounds, and typically 0.85 times, but no crystal in those tests has 4f moments."}, "notes": ["The mesh of phonons stands for a supercell 14 Å wide. The electrons' smearing of 0.4 eV, with which the phonons were calculated, can hide a weak charge-density wave. For the sums over the Fermi surface, the phonons and their coupling were interpolated onto a much denser mesh.", "The wire is a square one along an edge of the cubic cell, whose walls scatter every electron diffusely. Wires in other directions may differ: in our two tests on cubic metals, they gave up to 7% more in NiAl, and about twice as much in ReO₃.", "The 4f moments of Tm, which would scatter the carriers too, are left out.", "In our tests on 20 superconductors, λ in r²SCAN was typically 1.5 times the value inferred from experiment.", "The remaining notes are on the crystal's structure and ground state.", "Tm is calculated as trivalent, with its 4f electrons held in the core, so their moment and levels are left out. Its PAW file is pslibrary's, regenerated with an added f projector that was set by agreement with VASP."], "caution": "Some of these results are doubtful; see the notes after them.", "values": {"resistivity_300K_microohm_cm": 15, "resistivity_rise_300K_percent_per_K": 0.35, "resistivity_77K_microohm_cm": 3.0, "resistivity_of_8nm_wire_along_best_of_three_axes_300K_microohm_cm": 27, "current_weighted_mean_free_path_300K_nm": 9.9, "drude_lifetime_300K_fs": 12, "electronic_thermal_conductivity_by_wiedemann_franz_300K_W_per_m_K": 49, "plasma_energy_eV": 5.2, "root_mean_square_fermi_speed_1e6_m_per_s": 0.72, "states_of_both_spins_at_fermi_level_per_eV_per_atom": 0.35, "electron_phonon_coupling_lambda": 0.35, "transport_electron_phonon_coupling": 0.37, "phonon_energy_below_which_half_of_the_transport_coupling_lies_meV": 10, "phonon_energy_below_which_half_of_the_resistivity_at_77K_lies_meV": 9.0}, "structure": {"cell": {"a": 6.514}, "sites": [["Tm", "4a", 0, 0, 0], ["Cu", "8c", 0.25, 0.25, 0.25], ["In", "4b", 0.5, 0.5, 0.5]], "relaxed_in": "r²SCAN", "starting_structure": "a measured one from the Crystallography Open Database"}, "ground_state": {"method": "r²SCAN", "program": "our DFT code", "energy_above_hull_meV_per_atom": 33, "magnetic_order_without_4f_moments": "none"}, "notes_on_the_results": {"notes": ["The density of states is averaged over much less than 0.1 eV, and a mean over that range differs from it.", "In μΩ cm, the resistivity is 1207 times the transport coupling, λ_tr, over the square of the plasma energy in eV, times 0.98 for how fully 300 K excites the phonons, and times 0.95 for the rest: the current favours the states that scatter least, and the bands change within kT of the Fermi level. The rise with temperature and the value at 77 K are by Ziman's formula, which at 77 K lay 10 to 80% above the full Boltzmann equation in our tests.", "The mean free path isn't scaled to the converged plasma energy, and its convergence with the mesh for the Fermi surface wasn't checked. With an eighth of the points on the mesh for the Fermi surface, the resistivity comes out within 1%, and the wire's differs by 1%. The full mesh's density of states is within 3% of the converged one. The phonons' own mesh wasn't refined. The phonons were calculated directly at none of the wavevectors that would double the primitive cell, so an instability there could be missed."]}, "run_times": {"this_property": ["Our DFT code, r²SCAN single point (4 atoms, 5×5×5 k-mesh): 5 s on 4 vCPUs (AMD EPYC).", "Our DFT code, r²SCAN relaxation, 2 runs (4 atoms, 4 steps): 7 s (8×8×8 k-mesh) and 13 s (15×15×15 k-mesh) on 4 vCPUs (AMD EPYC).", "Our DFT code, r²SCAN DFPT electron–phonon coupling with its ground state, Boltzmann resistivity and Eliashberg equations (4 atoms, 9×9×9 k-mesh, 3×3×3 q-mesh, 22×22×22 fine k- and q-mesh): 7.6 min on 16 vCPUs (AMD EPYC).", "Together these used 2.1 vCPU-hours."]}}